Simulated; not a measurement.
{"material": "amorphous Si₈₆Mg₁₄ oxide", "nominal_atomic_percent": {"Mg": 4.9, "O": 65.03, "Si": 30.07}, "how_its_cells_were_made": "The learned potential PET-MAD-S 1.6 cooled 6 melts of about 100 atoms (starting temperature 4300 to 4500 K) at 94 to 98 K/ps, with its pressure corrected to DFT's, to 45% of their starting temperature, and then to 300 K in a few ps. VASP, in r²SCAN+rVV10 without spin, then relaxed each glass's atoms and volume at 0 K. Springs kept the hot anions from pairing. So fast a quench leaves more disorder than a real glass has, and the composition may really crystallise or unmix.", "cell": "Number 1 of 6. One cell's values scatter about the glass's.", "atoms_in_the_cell": {"Mg": 5, "O": 65, "Si": 30}, "structure": {"method": "A learned potential's quench, last relaxed in r²SCAN+rVV10 by our DFT code.", "cubic_cell_side_angstrom": 11.197, "positions_angstrom": {"Mg": [[2.63, 4.1, 7.78], [0.53, 5.99, 5.9], [5.5, 8.49, 8.73], [3.75, 2.69, 9.94], [0.51, 2.47, 6.25]], "O": [[10.79, 4.99, 3.03], [10.61, 7.05, 7.27], [3.55, 7.49, 4.73], [8.28, 8.37, 6.4], [0.95, 7.0, 4.43], [7.96, 0.96, 8.22], [8.95, 0.85, 3.34], [9.6, 5.44, 0.68], [6.67, 0.73, 10.52], [1.45, 0.73, 5.48], [0.4, 6.94, 1.43], [8.34, 3.44, 3.3], [6.43, 4.81, 2.14], [5.82, 2.69, 3.65], [0.03, 3.95, 10.64], [2.51, 7.87, 11.17], [7.33, 9.16, 2.34], [6.37, 5.52, 8.95], [9.94, 9.33, 2.64], [4.05, 1.04, 4.78], [3.52, 0.05, 7.14], [11.05, 6.31, 9.8], [8.0, 6.12, 6.9], [5.79, 0.18, 2.93], [10.69, 2.62, 4.17], [10.2, 2.47, 1.67], [5.32, 9.12, 3.97], [4.05, 4.41, 9.13], [8.19, 10.02, 9.59], [8.93, 4.77, 9.43], [3.99, 0.89, 9.67], [0.41, 1.46, 10.84], [1.91, 2.85, 9.09], [1.6, 9.47, 4.83], [8.95, 1.99, 10.69], [6.99, 2.38, 1.32], [2.35, 8.3, 2.57], [6.79, 3.32, 10.06], [10.19, 2.39, 7.39], [9.97, 11.19, 0.9], [4.08, 7.02, 9.26], [0.89, 4.23, 5.31], [7.69, 3.41, 7.57], [8.38, 1.42, 5.78], [3.78, 1.85, 2.27], [3.65, 9.47, 9.16], [0.55, 11.12, 3.03], [1.56, 7.97, 8.73], [5.79, 10.55, 8.46], [4.91, 6.87, 2.55], [2.68, 2.58, 6.56], [8.87, 8.37, 0.37], [8.85, 7.65, 9.02], [0.75, 9.52, 0.91], [5.74, 7.77, 7.05], [6.52, 8.12, 10.27], [7.59, 10.36, 4.66], [5.03, 5.68, 0.09], [9.09, 7.0, 2.61], [1.67, 3.33, 2.88], [3.81, 4.51, 2.04], [2.45, 3.03, 0.35], [10.31, 10.77, 5.22], [6.34, 6.86, 4.75], [1.41, 5.6, 7.65]], "Si": [[1.49, 8.12, 1.23], [7.46, 4.3, 8.91], [7.16, 11.17, 9.17], [10.3, 6.12, 1.98], [3.01, 1.11, 6.02], [8.64, 2.09, 7.26], [6.54, 10.04, 3.46], [6.88, 3.35, 2.62], [1.15, 2.83, 10.46], [0.58, 6.72, 8.44], [9.5, 2.34, 3.11], [0.48, 3.9, 3.8], [2.93, 3.18, 1.92], [8.04, 8.5, 10.17], [10.18, 1.49, 0.38], [7.35, 2.11, 10.97], [8.73, 8.46, 1.98], [4.85, 1.4, 3.42], [8.98, 7.33, 7.46], [2.89, 8.09, 9.63], [10.15, 5.11, 10.41], [8.82, 0.19, 4.83], [4.16, 10.96, 8.62], [2.1, 8.03, 4.17], [4.92, 5.64, 9.68], [6.96, 7.28, 6.21], [5.04, 5.52, 1.69], [5.03, 7.54, 4.03], [0.65, 10.75, 4.63], [10.93, 10.33, 1.87]]}}, "density": {"method": "The volume that VASP's r²SCAN+rVV10 gave after the learned potential's quench.", "known_error": "It was 4% from the measured density (root mean square) in 45 oxide glasses and dense films.", "g_per_cm3": 2.37}, "thermal_conductivity": {"method": "Calculated by the harmonic theory of Allen and Feldman, in r²SCAN+rVV10 without spin, by our plane-wave PAW DFT code. That relaxed the cell's atoms again at its volume, to 0.003 eV/Å, and found its force constants by perturbation theory, at 500 eV and Γ. They were interpolated to 4×4×4 wavevectors, with the long-ranged forces of the Born charges. A mode's diffusivity sums its couplings to the others by the heat flux, and we gave that sum's delta function a Gaussian's standard deviation of 1.5 meV, which is four spacings of the lower half of the modes. The modes have Bose–Einstein statistics, and the structure is frozen at every temperature. Anharmonicity, the long free paths of sound waves, any electrons' heat and a film's interfaces are left out.", "known_error": "It usually reads low, and it failed its check on films. For about 55 bulk oxide glasses at room temperature, it gave a median 0.8 of the measured value, and 0.65 to 1.1 for eight in ten. About a quarter of those were measured as diffusivities, which we multiplied by our own heat capacities. For 19 oxide and nitride films the median was 0.8 too, but that range was 0.5 to 1.6, and it predicted the changes between one laboratory's films no better than assuming none. In–Zn and In–Ga–Zn oxides read 0.45 to 0.75, and no oxide of Hf or Zr could be checked. Other temperatures are nearly unchecked, and the cold values can be much lower still, as Si₃N₄'s was at 100 K.", "at_300_k_w_per_m_k": 0.965, "along_x_y_and_z_at_300_k_w_per_m_k": [1.02, 0.95, 0.927], "by_temperature_w_per_m_k": {"100 K": 0.468, "150 K": 0.661, "200 K": 0.796, "250 K": 0.893, "300 K": 0.965, "400 K": 1.06, "500 K": 1.12, "600 K": 1.16}}, "dielectric_response": {"method": "Perturbation theory in r²SCAN+rVV10 by our DFT code, on a shifted 2×2×2 mesh, with the ions' part from the harmonic modes at Γ. One soft mode can dominate that part in a cell.", "known_error": "These weren't themselves checked against measurements. In 356 oxide cells both constants were a median 2% above those of a method in VASP, whose static constant erred by about 25% against measured oxides. That one was 1.6 to 1.8 times too high for five of nine films with much La or Zr, and only 0.4 to 0.6 of the four highest measured constants, those of Nb₂O₅, SrTa₂O₆, LaLuO₃ and a bismuth borate.", "electronic_dielectric_constant": 2.25, "static_dielectric_constant": 4.51, "mean_born_charges_e": {"Mg": 1.95, "O": -1.63, "Si": 3.2}}, "run_times": ["r²SCAN+rVV10 relaxation, perturbation theory with a field and Allen–Feldman sums in our DFT code (100 atoms): 404 s on 16 vCPUs (AMD EPYC)."]}